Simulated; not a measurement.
{"material": "amorphous In₈₅Mg₁₅ oxide", "nominal_atomic_percent": {"In": 35.05, "Mg": 6.19, "O": 58.76}, "how_its_cells_were_made": "The learned potential PET-MAD-S 1.6 cooled 6 melts of about 97 atoms (starting temperature 2900 to 3300 K) at 72 to 580 K/ps, with its pressure corrected to DFT's, to 45% of their starting temperature, and then to 300 K in a few ps. VASP, in r²SCAN+rVV10 without spin, then relaxed each glass's atoms and volume at 0 K. Springs kept the hot anions from pairing. So fast a quench leaves more disorder than a real glass has, and the composition may really crystallise or unmix.", "cell": "Number 1 of 6. One cell's values scatter about the glass's.", "atoms_in_the_cell": {"In": 34, "Mg": 6, "O": 57}, "structure": {"method": "A learned potential's quench, last relaxed in r²SCAN+rVV10 by our DFT code.", "cubic_cell_side_angstrom": 10.864, "positions_angstrom": {"In": [[10.38, 3.45, 5.64], [4.79, 4.75, 9.46], [8.14, 3.34, 2.89], [3.27, 7.02, 1.59], [8.5, 5.93, 4.62], [5.16, 10.31, 5.71], [4.71, 10.43, 0.4], [2.17, 1.39, 5.97], [5.87, 8.03, 3.21], [0.08, 6.2, 6.76], [6.7, 10.38, 8.78], [1.42, 3.43, 8.98], [8.6, 7.22, 8.37], [5.66, 4.89, 1.83], [10.25, 3.01, 0.73], [8.67, 6.84, 1.44], [2.52, 7.21, 8.74], [8.11, 1.05, 5.97], [6.33, 0.77, 2.91], [0.94, 0.18, 0.38], [7.37, 4.01, 6.93], [9.88, 1.39, 8.57], [0.07, 8.63, 2.82], [0.41, 6.74, 10.73], [5.48, 6.82, 6.51], [0.81, 5.14, 2.91], [8.42, 8.97, 5.04], [5.04, 3.04, 4.88], [2.96, 0.02, 8.62], [10.77, 9.37, 7.86], [3.18, 2.88, 1.14], [10.36, 0.93, 3.28], [6.36, 7.59, 10.28], [3.11, 10.59, 3.17]], "Mg": [[2.53, 8.53, 5.9], [8.29, 4.27, 9.92], [5.03, 2.17, 7.95], [2.92, 4.73, 6.77], [6.66, 2.0, 10.62], [8.89, 10.29, 10.84]], "O": [[4.06, 6.08, 7.97], [8.21, 1.35, 3.85], [3.88, 1.07, 1.78], [7.0, 10.18, 6.69], [1.54, 7.17, 2.84], [2.04, 9.15, 7.79], [3.55, 3.42, 8.39], [1.41, 2.36, 0.13], [5.23, 0.97, 9.47], [10.78, 7.34, 8.73], [4.7, 6.34, 2.99], [2.26, 7.75, 10.78], [6.65, 9.81, 4.02], [4.44, 8.38, 5.61], [1.36, 1.42, 8.02], [6.58, 6.93, 8.23], [8.88, 5.54, 7.02], [9.97, 9.95, 4.12], [5.61, 4.79, 5.99], [9.23, 7.48, 3.45], [10.13, 8.36, 0.86], [4.72, 0.88, 4.28], [3.09, 3.22, 5.44], [0.43, 1.77, 4.94], [9.92, 0.85, 1.16], [4.0, 0.68, 7.0], [7.0, 7.31, 5.05], [10.41, 5.36, 1.19], [6.62, 3.71, 8.92], [10.35, 3.16, 2.81], [1.72, 5.38, 9.66], [10.1, 3.32, 9.54], [5.03, 3.46, 0.35], [10.68, 5.36, 4.73], [2.75, 10.53, 10.55], [2.04, 6.74, 6.51], [9.66, 8.06, 6.53], [7.58, 5.38, 2.6], [8.33, 3.9, 4.91], [8.06, 0.93, 9.56], [10.6, 10.5, 9.64], [5.98, 3.06, 3.02], [4.94, 6.17, 0.16], [6.93, 8.02, 1.4], [9.68, 0.01, 6.96], [8.04, 8.94, 9.56], [5.12, 9.15, 9.62], [1.17, 10.49, 2.4], [2.62, 4.65, 2.01], [0.91, 4.22, 7.06], [8.24, 6.18, 10.29], [8.05, 3.21, 0.74], [6.63, 0.32, 0.97], [2.38, 10.3, 5.07], [9.03, 2.61, 7.04], [4.2, 9.07, 2.15], [6.3, 2.15, 6.38]]}}, "density": {"method": "The volume that VASP's r²SCAN+rVV10 gave after the learned potential's quench.", "known_error": "It was 4% from the measured density (root mean square) in 45 oxide glasses and dense films.", "g_per_cm3": 6.43}, "thermal_conductivity": {"method": "Calculated by the harmonic theory of Allen and Feldman, in r²SCAN+rVV10 without spin, by our plane-wave PAW DFT code. That relaxed the cell's atoms again at its volume, to 0.003 eV/Å, and found its force constants by perturbation theory, at 500 eV and Γ. They were interpolated to 4×4×4 wavevectors, with the long-ranged forces of the Born charges. A mode's diffusivity sums its couplings to the others by the heat flux, and we gave that sum's delta function a Gaussian's standard deviation of 1.1 meV, which is four spacings of the lower half of the modes. The modes have Bose–Einstein statistics, and the structure is frozen at every temperature. Anharmonicity, the long free paths of sound waves, any electrons' heat and a film's interfaces are left out.", "known_error": "It usually reads low, and it failed its check on films. For about 55 bulk oxide glasses at room temperature, it gave a median 0.8 of the measured value, and 0.65 to 1.1 for eight in ten. About a quarter of those were measured as diffusivities, which we multiplied by our own heat capacities. For 19 oxide and nitride films the median was 0.8 too, but that range was 0.5 to 1.6, and it predicted the changes between one laboratory's films no better than assuming none. In–Zn and In–Ga–Zn oxides read 0.45 to 0.75, and no oxide of Hf or Zr could be checked. Other temperatures are nearly unchecked, and the cold values can be much lower still, as Si₃N₄'s was at 100 K.", "at_300_k_w_per_m_k": 0.778, "along_x_y_and_z_at_300_k_w_per_m_k": [0.796, 0.79, 0.746], "by_temperature_w_per_m_k": {"100 K": 0.427, "150 K": 0.566, "200 K": 0.664, "250 K": 0.732, "300 K": 0.778, "400 K": 0.832, "500 K": 0.862, "600 K": 0.879}}, "dielectric_response": {"method": "Perturbation theory in r²SCAN+rVV10 by our DFT code, on a shifted 2×2×2 mesh, with the ions' part from the harmonic modes at Γ. One soft mode can dominate that part in a cell.", "known_error": "These weren't themselves checked against measurements. In 356 oxide cells both constants were a median 2% above those of a method in VASP, whose static constant erred by about 25% against measured oxides. That one was 1.6 to 1.8 times too high for five of nine films with much La or Zr, and only 0.4 to 0.6 of the four highest measured constants, those of Nb₂O₅, SrTa₂O₆, LaLuO₃ and a bismuth borate.", "electronic_dielectric_constant": 4.34, "static_dielectric_constant": 15.0, "mean_born_charges_e": {"In": 3.19, "Mg": 2.12, "O": -2.13}}, "notes_on_the_results": {"remarks": ["2 of the 6 melts showed Bragg peaks at first, and ended amorphous only when cooled again, faster."]}, "run_times": ["r²SCAN+rVV10 relaxation, perturbation theory with a field and Allen–Feldman sums in our DFT code (97 atoms): 602 s on 16 vCPUs (AMD EPYC)."]}